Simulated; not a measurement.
{"fragment": "CO2", "formula": "CO2", "face": "NiSi(010)", "about": "Part of a network of reactions for the thermal atomic layer deposition of NiSi on itself. The slab was cut from the crystal at rev-vdW-DF2's lattice (a = 5.156, b = 3.364, c = 5.600 Å), and is 6.7 Å thick, with its lowest 40% of atoms held and Ni and Si outermost. In rev-vdW-DF2 its surface energy is 16% above that of the lowest face that was tried, (111), at chemical potentials midway between those of the film's equilibria with its two neighbouring solids. In rev-vdW-DF2's tests of this slab with Cl, CO and an adatom, a finer k-mesh than the energies' moved an energy of adsorption by up to 0.01 eV (0.9%), a wider cell (where the site was the same) by 0.05 eV (3.9%), and more held layers by 0.03 eV (2.3%), where the percentages are of those energies' mean size. Large adsorbates in the wide cell also shift the top atoms sideways, by up to 0.5 Å, which those tests don't cover. ", "method": "Plane-wave PAW DFT. rev-vdW-DF2 made the structures and vibrations, from starts that learned potentials proposed, and r²SCAN+rVV10, optB88-vdW and RPBE are single points on those structures. optB88-vdW is close kin to rev-vdW-DF2, so their agreement shows little, and RPBE has no dispersion, so it binds large fragments too weakly. A star marks what is adsorbed. Each fragment is alone in its cell on a clean face, where a film that grows is crowded and rough. Energies are electronic, with no zero-point energy unless they say so. The slab is Ni40Si40, with its lowest 32 atoms held, in a cell of 1.16 nm² by 22.5 Å, with a dipole correction. Its k-mesh is 2×2 shifted for structures and 3×3 shifted for energies, which are extrapolated from a Gaussian smearing of 0.2 eV. Each energy had a search for lower electronic states. rev-vdW-DF2's also tested for a magnet, and the other methods have spin only where it found one. Free molecules and solids were relaxed in rev-vdW-DF2 too, in cells and meshes of their own, and each method has one cutoff for them and the slab. Atoms count as bonded within 1.22 times the sum of their covalent radii plus 0.1 Å, and hollows of different stacking aren't told apart. Wavenumbers are with the slab held still, so by the reduced mass the stretch of a bond to one of its atoms is too low, by up to about half where that atom is much the lighter.", "search": "The learned potential PET-MAD relaxed 112 starts, which were made by docking it at random sites. It then tried 64 changes to the lowest. Another learned potential relaxed 144 more starts. DFT relaxed 5 of the proposed structures.", "known_errors": ["Against 9 binding energies of H, O and small molecules on Ru, Rh and Ir, derived from measurements, the mean absolute error was 0.33 eV (29% of the mean size) in rev-vdW-DF2, 0.49 (43%) in r²SCAN+rVV10, 0.33 (29%) in optB88-vdW and 0.29 (25%) in RPBE. In rev-vdW-DF2, all of them were too strong. RPBE's error is mostly that of NH₃ and two alkanes, which it binds too weakly or not at all. In rev-vdW-DF2, 7 differences between them of over 0.2 eV (0.61 on average) were 25% off, and 100% had the right sign. So rev-vdW-DF2 missed our pass mark (0.2 eV and 25%, with differences under 50% off and 85% right in sign). Trends between faces are barely tested. No measured case had a halogen, a precursor or a large ligand, or was on Mo or a compound.", "A random 75 early fragments were searched again, about three times as hard and from another seed. In rev-vdW-DF2 that found a state over 0.1 eV lower (3% of a mean formation energy) in 6 of them, by at most 0.8 eV. The larger ones among them had had about 50 to 65 starts on PET-MAD, where later ones have 112."], "first_starts_that_became_something_else_on_PET-MAD": {"CO* + O*": 3}, "adsorption_energy_eV": {"reaction": "CO2(g) → CO2*", "rev-vdW-DF2": -1.03, "r²SCAN+rVV10": -1.31, "optB88-vdW": -1.06, "RPBE": -0.38, "range": "0.93 eV, 98% of their mean size (0.28 eV without RPBE)", "signs": "agree"}, "formation_energy_eV": {"reaction": "2 H2O(g) + CH4(g) → CO2* + 4 H2(g)", "rev-vdW-DF2": 0.96, "r²SCAN+rVV10": 1.01, "optB88-vdW": 0.81, "RPBE": 1.63, "range": "0.82 eV, 74% of their mean size (0.20 eV without RPBE)", "signs": "agree"}, "desorption": {"about": "Whole, by detailed balance with an ideal gas, assuming that every collision sticks with no barrier, on 15 sites a nm². It may react sooner. The adsorbate's atoms vibrate harmonically on a rigid slab, with imaginary modes and those under 50 cm⁻¹ raised to that, which understates the entropy of what is loosely bound.", "°C": [200, 300, 400], "rev-vdW-DF2_zero_point_change_on_adsorbing_eV": 0.0, "free_energy_of_adsorption_at_10_Pa_eV": {"rev-vdW-DF2": [0.12, 0.36, 0.59], "r²SCAN+rVV10": [-0.16, 0.08, 0.31], "optB88-vdW": [0.09, 0.33, 0.56], "RPBE": [0.76, 1.0, 1.24]}, "log10_rate_constant_per_s": {"rev-vdW-DF2": [5.3, 7.2, 8.5], "r²SCAN+rVV10": [2.3, 4.7, 6.3], "optB88-vdW": [5.0, 6.9, 8.2], "RPBE": [12.2, 12.8, 13.3], "range": [9.9, 8.1, 7.0], "range_without_RPBE": [3.0, 2.5, 2.2]}}, "in_rev-vdW-DF2": {"bonded": "O to 1 Si; C to 1 Si", "bonds_to_the_slab_Å": {"O1–Si(s)": [1.7], "C2–Si(s)": [1.97]}, "own_bonds_Å": {"O1–C2": 1.39, "C2–O3": 1.2}, "bader_charge_e": -1.45, "bader_charges_e": {"O1": -1.3, "C2": 0.94, "O3": -1.09}, "work_function_eV": {"clean": 5.01, "with_it": 5.6}, "largest_move_of_a_slab_atom_Å": 0.18, "wavenumbers_cm-1": "48 148 224 303 400 517 778 857 1707", "poses_and_their_eV_above_it_on_the_structures_mesh": [["O to 1 Si; C to 1 Si", 0.0], ["C to 1 Si; O to 1 Si", 0.03], ["O to 1 Ni; C to 1 Ni and 1 Si; O to 1 Si", 0.09], ["O to 1 Si; C to 1 Ni", 0.25], ["O to 1 Si (×2); C to 1 Ni and 1 Si", 0.26]], "structure_Å": "O1 0.00 0.00 1.53; C2 0.66 -1.21 1.69; O3 0.73 -1.75 2.76; Si(s) -0.60 0.60 0.06; Si(s) 1.51 -1.81 0.01"}, "run_times": ["a search for a fragment's poses with the learned potential PET-MAD (83 atoms): 371 s on 16 vCPUs (Intel Xeon).", "relaxations with a learned potential, and not DFT (83 atoms): 33 s on one shared H100.", "rev-vdW-DF2 relaxation of a slab, 6 runs (80 to 83 atoms): 40 to 490 s each on 16 vCPUs (AMD EPYC, Intel Xeon).", "rev-vdW-DF2 single point on a slab, with a search for lower electronic states, 3 runs (80 to 83 atoms): 25 to 504 s each on 16 vCPUs (AMD EPYC, Intel Xeon).", "r²SCAN+rVV10 single point on a slab, with a search for lower electronic states, 2 runs (80 to 83 atoms): 146 to 243 s each on 16 vCPUs (Intel Xeon).", "optB88-vdW single point on a slab, with a search for lower electronic states, 2 runs (80 to 83 atoms): 48 s each on 16 vCPUs (AMD EPYC, Intel Xeon).", "RPBE single point on a slab, with a search for lower electronic states, 2 runs (80 to 83 atoms): 28 to 45 s each on 16 vCPUs (AMD EPYC).", "rev-vdW-DF2 force constants of an adsorbate by finite differences in the DFT code (83 atoms): 554 s on 16 vCPUs (Intel Xeon)."]}